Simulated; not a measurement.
{"material": "rutile TiO₂, as a (111) film strained 50% of the way to the lattice of RuO₂", "wanted": "its permittivity, soft modes and gap, as a capacitor's dielectric", "series": ["rutile TiO₂, as a (hkl) film strained 50% of the way to the lattice of RuO₂: the film's plane changes", "rutile TiO₂, as a (111) film strained towards the lattice of RuO₂: the share of the misfit changes", "rutile TiO₂, as a (111) film strained 50% of the way to the lattice of an electrode: the electrode changes"], "method": "Plane-wave PAW DFT in VASP 6.6.1 (a patched build, r10), at 0 K and without spin, in a neutral periodic cell, Ti₈O₁₆. It has a cutoff of 600 eV, mostly the GW potentials, a correction for Pulay stress, and 16 k-points, moved a quarter of a step off Γ. The learned potential PET-MAD searched for distortions from 33 shaken starts, and PBEsol relaxed its lowest minimum. Each functional relaxed the atoms and the lattice itself, and went on downhill wherever a vibration at Γ was unstable, alone or with a strain, whose stiffness was taken from the learned potential. So only distortions with this cell's period were tried. The film is a bulk cell with no surfaces, which can stretch and shear out of its plane. Its strain is counted from the stress-free cell's lattice in the same functional, made tetragonal at its own volume, and is positive in tension. The electrode gives only its lattice, which is relaxed in that functional without spin. The misfit is between the two crystals' lattices, each averaged to its ideal phase's symmetry. Force constants are by central differences: along all 69 directions in PBEsol, and along the soft and polar ones (13 in r²SCAN+rVV10 and 17 in the LDA) in the others, with PBEsol's between the rest. Optical permittivities and Born charges are by perturbation theory, which VASP doesn't have for meta-GGAs. So each permittivity that is labelled r²SCAN+rVV10 has that functional's structure and forces, but PBEsol's optical part and Born charges on that structure. For fields of 1 MV/cm, the atoms are relaxed at fixed strain under the field's forces on their zero-field Born charges, with the symmetry that the field leaves. Gaps are on a finer mesh through Γ. A hybrid's is for the r²SCAN+rVV10 structure, as PBEsol's gap there plus the hybrid's change from it on a coarse mesh. The dielectric-dependent hybrid is PBE0 with its share of exact exchange set to 1 over PBEsol's mean optical permittivity there.", "definitions": "Permittivities are relative and at fixed strain, for one domain with classical ions at 0 K, and have no part from moving walls, hopping defects or carriers. a, b and c are the conventional axes of the ideal rutile structure, as this cell deforms them. Where it shears them, values along a, b and c are along the three perpendicular directions that lie nearest to them. A mean is a third of the trace. A numerical range is for every force constant being 0.1 eV/Å² stiffer or softer, and a permittivity is given as over a value where a direction that carries a dipole is too flat to resolve. The permittivity between two fields is the change in electric displacement over the change in field, each applied to the relaxed cell. An axis's soft mode is the lowest transverse vibration that gives at least a tenth of the ions' permittivity along it, or else the one that gives most. Where several give about a tenth, a slight change in the forces can change which that is. Even with no strain, a film's plane can split equal vibrations, and so their share. A negative frequency is an imaginary one. A polar distortion is one that allows a polarisation which the ions on their ideal sites wouldn't, and may be only a dopant's off-centring. Shifts are from the nearest ideal sites, less the anions' mean shift. Their polarisation has no part from the electrons, and includes that of the atoms that move around a dopant or vacancy, which isn't ferroelectricity. Space groups hold within 0.012 Å, and coordinations are Hoppe's effective ones. A cell's framework is the bonds of the cations on Ti's sites, up to 1.3 times each one's mean length. The cell counts as its phase while it keeps most of the ideal framework's bonds, gains few others, and keeps roughly its shape, so it may be tilted, distorted, or rebuilt around a dopant.", "known_errors": ["Against measurements, where the first method is judged by marks that were set beforehand. In these checks alone, a cell with any polar distortion counts as having a 1/ε of 0, since none of the measured crystals is ferroelectric.", "1/ε of rutile, anatase, SnO₂ and GeO₂ at room temperature, in r²SCAN+rVV10, PBEsol and the LDA: 7 values are off by a mean 27%, 31% and 21%, or with signs −23%, −31% and −19% (mark 20%). That misses.", "1/ε of rutile, titanates and BaZrO₃ under 50 K, in r²SCAN+rVV10, PBEsol and the LDA: 6 values are off by a mean 32%, 49% and 31%, or with signs −27%, −49% and −2.7% (mark 20%). That misses.", "1/ε between undoped oxides or their axes, in r²SCAN+rVV10, PBEsol and the LDA: 20 changes are off by 23%, 24% and 26% of their mean size (mark 50%); the sign is right in 20, 20 and 20 of 20 (mark 80%). That passes. Scored again afterwards, with each polar cell's own permittivity: 20 changes are off by 24%, 26% and 26% of their mean size; the sign is right in 20, 19 and 20 of 20.", "Anatase's soft mode under strain, with no measurement on strained rutile, in r²SCAN+rVV10, PBEsol and the LDA: 3 changes are off by 113%, 121% and 62% of their mean size (mark 50%); the sign is right in 3, 3 and 3 of 3 (mark 100%). That misses.", "SrTiO₃'s permittivity between ±1 MV/cm at room temperature, from a fit that is probably extrapolated, and which of two directions in rutile a field lowers more, in r²SCAN+rVV10, PBEsol and the LDA: 1 value is off by 39%, 54% and 17%, or with signs 39%, 54% and 17% (mark 30%); the sign is right in 1, 1 and 1 of 1 (mark 100%). That misses.", "Undoped oxides' soft modes at room temperature, in r²SCAN+rVV10, PBEsol and the LDA: 11 values are off by a mean 17%, 27% and 15%, or with signs −14%, −27% and −9% (mark 15%). That misses.", "Lattice constants from rutile to RuO₂, IrO₂ and SnO₂, in r²SCAN+rVV10, PBEsol and the LDA: 6 changes are off by 10%, 17% and 16% of their mean size (mark 20%); the sign is right in 6, 6 and 6 of 6 (mark 100%). That passes.", "Undoped oxides' lattice constants at room temperature, in r²SCAN+rVV10, PBEsol and the LDA: 12 values are off by a mean 0.2%, 0.3% and 1.2%, or with signs −0.2%, −0.3% and −1.2% (mark 0.5%). That passes.", "Undoped oxides' optical permittivity, which for the first method is PBEsol's on its structure, in r²SCAN+rVV10, PBEsol and the LDA: 7 values are off by a mean 15%, 16% and 15%, or with signs 15%, 16% and 15% (mark 10%). That misses.", "Undoped oxides' gaps, mostly optical ones, in HSE06, the dielectric-dependent hybrid, r²SCAN+rVV10, PBEsol and the LDA: 18 values are off by a mean 8%, 6%, 29%, 42% and 40%, or with signs −2.6%, 3.0%, −29%, −42% and −40% (mark 10%); 11 changes are off by 38%, 20%, 38%, 48% and 43% of their mean size (mark 50%); the sign is right in 10, 11, 10, 9 and 10 of 11 (mark 80%). That passes.", "Undoped rutile TiO₂ is much too soft here. Its permittivity in r²SCAN+rVV10 is about 270 along a and 440 along c, against a measured 90 and 167 at room temperature, and 115 and 251 at 4 K (Samara and Peercy). So it probably turns polar too readily with strain or dopants. In PBEsol even the stress-free crystal distorts, by its vibration at (½, ½, ¼), which the real one doesn't.", "A ferroelectric cell's permittivity is that of one frozen domain. So a dopant or strain that makes it more polar can lower it here, and yet raise it at room temperature, by bringing the Curie point nearer. No such permittivity has a check against measurements.", "A finer k-mesh moved a soft mode's force constant by up to 0.1 eV/Å² in rutile, anatase and SrTiO₃, which is about 3% of a permittivity of 100, and 30% of one of 1,000. Equivalent axes can differ by as much. Four cases were repeated whole on finer meshes, which moved their gaps by under 1%.", "In the first 63 repeats in Quantum ESPRESSO, with other potentials, PBEsol's 1/ε differed by a median 3%. Soft crystals differed more: KTaO₃'s permittivity was about 330 here and 2,500 there, and BaO's 109 and 75.", "The learned potential slightly favours polar forms. Of the first 135 cells that were searched again from another seed, two ended lower, by 1 and 4 meV per formula unit. "], "doubts": ["Some of these results are doubtful; see the notes after them."], "static_permittivity_normal_to_the_film": {"r²SCAN+rVV10": 290, "PBEsol": 381, "LDA": 310}, "static_permittivity_along_a_b_c": {"r²SCAN+rVV10": [188, 188, 368], "PBEsol": [174, 174, 550], "LDA": [214, 214, 377]}, "mean_static_permittivity": {"r²SCAN+rVV10": 248, "PBEsol": 300, "LDA": 269}, "principal_static_permittivities": {"r²SCAN+rVV10": [122, 249, 373], "PBEsol": [136, 211, 550], "LDA": [109, 298, 399]}, "optical_permittivity_along_a_b_c": {"PBEsol on the r²SCAN+rVV10 structure": [7.38, 7.38, 8.74], "PBEsol": [7.26, 7.26, 8.67], "LDA": [7.49, 7.49, 8.81]}, "normal to the film": {"static_permittivity's_numerical_range": {"r²SCAN+rVV10": [269, 315], "PBEsol": [336, 451], "LDA": [288, 337]}, "permittivity_between_fields_of_±1_MV_per_cm": {"r²SCAN+rVV10": 282, "PBEsol": 352, "LDA": 245}, "polarisation_gained_in_each_field_uC_per_cm2": {"r²SCAN+rVV10": [24.91, 24.91], "PBEsol": [31.1, 31.1], "LDA": [21.59, 21.59]}, "energy_stored_in_each_field_J_per_cm3": {"r²SCAN+rVV10": [10.78, 10.78], "PBEsol": [13.24, 13.24], "LDA": [8.92, 8.92]}}, "soft_mode_along_a_b_c_per_cm": {"r²SCAN+rVV10": [86, 86, 74], "PBEsol": [86, 86, 63], "LDA": [103, 103, 74]}, "its_share_of_the_ions'_permittivity": {"r²SCAN+rVV10": [0.22, 0.22, 0.47], "PBEsol": [0.28, 0.28, 0.61], "LDA": [0.63, 0.63, 0.53]}, "the_cell's_lowest_and_highest_optical_vibration_per_cm": {"PBEsol": [20, 809]}, "gap_eV": {"r²SCAN+rVV10": 2.23, "PBEsol": 1.88, "LDA": 1.84, "HSE06": 3.43, "dielectric-dependent hybrid": 3.03}, "dielectric-dependent_hybrid's_share_of_exact_exchange": 0.128, "space_group": {"r²SCAN+rVV10": "C2/m", "PBEsol": "C2/m", "LDA": "C2/m"}, "a_b_c_A": {"r²SCAN+rVV10": [4.557, 4.557, 2.966], "PBEsol": [4.566, 4.566, 2.954], "LDA": [4.522, 4.522, 2.936]}, "angles_deg": {"r²SCAN+rVV10": [90.2, 90.2, 89.2], "PBEsol": [90.1, 90.1, 89.1], "LDA": [90.2, 90.2, 89.2]}, "volume_per_formula_unit_A3": {"r²SCAN+rVV10": 30.8, "PBEsol": 30.79, "LDA": 30.01}, "mean_polar_shift_of_Ti_along_a_b_c_A": {"r²SCAN+rVV10": [0.0, 0.0, 0.0], "PBEsol": [0.0, 0.0, 0.0], "LDA": [0.0, 0.0, 0.0]}, "saddles_that_it_left": {"PBEsol": ["Cm, with a vibration of 40i per cm, for a gain of 0.93 meV per formula unit"]}, "as_a_film": {"normal_along_a_b_c": [0.48, 0.48, 0.74], "electrode's_a_c_A": {"r²SCAN+rVV10": [4.466, 3.106], "PBEsol": [4.466, 3.094], "LDA": [4.43, 3.077]}, "strain_of_a_c_that_sets_the_plane_percent": {"r²SCAN+rVV10": [-1.29, 2.63], "PBEsol": [-1.38, 2.63], "LDA": [-1.33, 2.71]}, "mean_stress_in_the_plane_GPa": {"r²SCAN+rVV10": -2.2, "PBEsol": -2.3, "LDA": -2.3}, "energy_over_the_stress-free_cell_meV_per_formula_unit": {"r²SCAN+rVV10": 7.2, "PBEsol": 6.8, "LDA": 7.8}}, "what_explains_them_in_r²SCAN+rVV10": {"by_element": {"Ti": {"mean_bond_A": 1.949, "shortest_bond_A": 1.903, "coordination": 5.9, "largest_shift_A": 0.09, "mean_PBEsol_born_charge_along_a_b_c_e": [6.28, 6.28, 7.56]}, "O": {"largest_shift_A": 0.01, "mean_PBEsol_born_charge_along_a_b_c_e": [-3.14, -3.14, -3.78]}}, "framework's_bonds": {"ideal": 48, "lost": 0, "new": 0}, "valence_edge": {"over_the_mean_potential_at_the_oxygen_cores_eV": 122.81, "elements'_shares": {"O": 0.98}}, "conduction_edge": {"over_the_mean_potential_at_the_oxygen_cores_eV": 125.03, "elements'_shares": {"Ti": 0.97}}}, "changes": {"from": "rutile TiO₂, as a (111) film at 0% biaxial strain", "1000 over the static permittivity normal to the film": {"r²SCAN+rVV10": 0.6, "PBEsol": 0.9, "LDA": -0.5, "methods_agree_on_the_sign": "no"}, "1000 over the mean static permittivity": {"r²SCAN+rVV10": 0.9, "PBEsol": 1.2, "LDA": -0.4, "methods_agree_on_the_sign": "no"}, "the permittivity between fields of ±1 MV/cm normal to the film": {"r²SCAN+rVV10": 28.0, "PBEsol": 17.0, "LDA": 25.0, "methods_agree_on_the_sign": "yes"}, "the gap, in eV": {"r²SCAN+rVV10": 0.02, "PBEsol": 0.01, "LDA": 0.0, "HSE06": 0.03, "dielectric-dependent hybrid": 0.03, "methods_agree_on_the_sign": "too close to tell"}}, "r²SCAN+rVV10_structure": {"cell_A": [[4.589, 4.589, -0.125], [4.525, -4.525, 0.0], [-4.621, -0.096, -5.87]], "fractional_positions": {"Ti": "0.3750 0.8750 0.7500; 0.1382 0.6250 0.2501; 0.8750 0.3750 0.7500; 0.2408 0.2500 0.5000; 0.6118 0.1250 0.2499; 0.9907 0.0000 0.0000; 0.7593 0.7500 0.5000; 0.5092 0.5000 0.0000", "O": "0.3750 0.1793 0.7500; 0.3750 0.5707 0.7500; 0.0551 0.7501 0.5003; 0.4466 0.7501 0.5001; 0.1247 0.3207 0.2500; 0.1247 0.9293 0.2500; 0.1961 0.4995 0.9990; 0.8750 0.0706 0.7500; 0.8750 0.6794 0.7500; 0.5539 0.2505 0.5010; 0.9449 0.2498 0.4996; 0.6253 0.4293 0.2500; 0.3034 0.9999 0.9999; 0.6949 0.9999 0.9997; 0.6253 0.8207 0.2500; 0.8051 0.5002 0.0004"}}, "notes_on_the_results": {"doubts": ["In r²SCAN+rVV10 and the LDA a vibration is so flat that the space group, and the directions of any tilts or polarisation, aren't settled."]}, "run_times": ["a search with the learned potential PET-MAD, 3 runs (12 to 24 atoms): 31 to 63 s each on 16 vCPUs (AMD EPYC, Intel Xeon).", "PBEsol relaxation in VASP, 8 runs (12 to 24 atoms): 276 to 898 s each on 16 vCPUs (AMD EPYC, Intel Xeon).", "PBEsol forces on displaced atoms in VASP, 15 runs (24 atoms): 512 to 1,313 s each on 16 vCPUs (AMD EPYC, Intel Xeon).", "r²SCAN+rVV10 relaxation in VASP, 3 runs (12 to 24 atoms): 960 to 1,492 s each on 16 vCPUs (AMD EPYC, Intel Xeon).", "PBEsol permittivity and Born charges by perturbation theory in VASP, 3 runs (24 atoms): 1,013 to 1,226 s each on 16 vCPUs (AMD EPYC).", "r²SCAN+rVV10 forces on displaced atoms in VASP, 7 runs (24 atoms): 661 to 994 s each on 16 vCPUs (AMD EPYC, Intel Xeon).", "r²SCAN+rVV10 relaxation under constant forces in VASP, 3 runs (24 atoms): 1,253 to 1,500 s each on 16 vCPUs (AMD EPYC).", "r²SCAN+rVV10 levels on a fine mesh in VASP (24 atoms): 440 s on 16 vCPUs (Intel Xeon).", "PBEsol relaxation under constant forces in VASP, 2 runs (24 atoms): 307 to 1,268 s each on 16 vCPUs (AMD EPYC).", "PBEsol levels on a fine mesh in VASP, 3 runs (24 atoms): 262 to 295 s each on 16 vCPUs (AMD EPYC).", "LDA relaxation in VASP, 3 runs (12 to 24 atoms): 428 to 877 s each on 16 vCPUs (AMD EPYC).", "LDA forces on displaced atoms in VASP, 4 runs (24 atoms): 286 to 764 s each on 16 vCPUs (AMD EPYC, Intel Xeon).", "LDA permittivity and Born charges by perturbation theory in VASP (24 atoms): 1,178 s on 16 vCPUs (Intel Xeon).", "LDA relaxation under constant forces in VASP (24 atoms): 455 s on 16 vCPUs (Intel Xeon).", "LDA levels on a fine mesh in VASP (24 atoms): 176 s on 16 vCPUs (Intel Xeon).", "HSE06 single point in VASP, 2 runs (24 atoms): 390 to 667 s each on 32 vCPUs (AMD EPYC).", "dielectric-dependent hybrid single point in VASP (24 atoms): 411 s on 32 vCPUs (AMD EPYC)."]}